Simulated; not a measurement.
{"formula": "Tl2S", "space_group": "P31m", "property": "effective masses", "method": {"name": "r²SCAN+rVV10 without spin–orbit coupling or phonons, as the bare bands' conductivity masses, averaged over each edge's carriers at 300 K", "program": "The DFT code and BoltzTraP2 26.3.1", "known_error": "In our tests against HSE06 with spin–orbit coupling, r²SCAN's mean masses were 8% off for the electrons of 12 semiconductors and 13% off for the holes of nine, which were mostly too light."}, "notes": ["A carrier's mass is the harmonic mean over directions.", "The distance to the next band is the least at one k-point, among the states within 0.1 eV of the edge.", "Spin–orbit coupling on its heavy atoms can change the masses markedly.", "Coordinates of k are in the reciprocal axes of the conventional cell.", "The remaining notes are on the crystal's structure and ground state.", "Without spin–orbit coupling, a narrow gap in r²SCAN+rVV10 of a compound of Sb, Te, Hg or Tl can be too wide as well as too narrow.", "With spin–orbit coupling a gap in r²SCAN+rVV10 is usually too narrow, so it needn't be nearer the real one than the gap without."], "values": {"electron_mass_mₑ": 0.5, "electron_masses_by_direction_mₑ": {"in the ab plane": 0.55, "along c": 0.43}, "electron_density_of_states_mass_mₑ": 2.3, "effective_density_of_conduction_states_at_300_K_per_cm3": 8.5e+19, "conduction_bottom_at": "M", "distance_to_the_next_conduction_band_eV": 0.44, "hole_mass_mₑ": 0.66, "hole_masses_by_direction_mₑ": {"in the ab plane": 0.91, "along c": 0.43}, "hole_density_of_states_mass_mₑ": 2.1, "effective_density_of_valence_states_at_300_K_per_cm3": 7.5e+19, "valence_top_at": "near k = (0.64, −0.32, 0.34)", "distance_to_the_next_valence_band_eV": 0.0}, "structure": {"cell": {"a": 7.032, "c": 6.082}, "sites": [["Tl", "3c", 0.2903, 0, 0], ["Tl", "3c", 0.6249, 0, 0.4521], ["S", "1a", 0, 0, 0.6264], ["S", "2b", "1/3", "2/3", 0.7713]], "relaxed_in": "r²SCAN+rVV10", "starting_structure": "a calculated one from the Materials Project"}, "ground_state": {"method": "r²SCAN+rVV10", "program": "dft", "energy_above_hull_meV_per_atom": 0, "magnetic_order": "none"}, "notes_on_the_results": {"notes": ["The remaining notes are on the crystal's structure and ground state.", "The crystal's relaxation began in space group R3 with 27 atoms in the primitive cell, and ended within 0.03 Å of the higher symmetry of space group P31m."]}, "run_times": {"this_property": ["r²SCAN+rVV10 single point with band energies, 2 runs (9 atoms, 4×4×4 k-mesh): 13 s (bands at 1 k-point) and 17 s (bands at 37 k-points) on 4 vCPUs (AMD EPYC).", "r²SCAN+rVV10 single point with band energies, 5 runs (9 atoms, 4×4×4 k-mesh): from 11 s (bands at 210 k-points) to 24 s (bands at 320 k-points) on 16 vCPUs, summing to 84 s.", "BoltzTraP2, band interpolation and Boltzmann transport (9 atoms, 6 bands, 733 irreducible k-points): 29 s on 4 vCPUs (AMD EPYC).", "Together these used 26 vCPU-minutes."]}}